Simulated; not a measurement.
{"formula": "Ni2P2O7", "space_group": "P2_1/c", "property": "dielectric response", "method": {"name": "r²SCAN+U (U = 2.4 eV on Ni) finite displacements for the vibrations and the Born charges, by forces and Berry phases, and HSE06 perturbation theory for the electronic permittivity, at 0 K, in its magnetic order and averaged over that order's domains", "program": "dft", "known_error": "In our tests of this method on magnetic insulators in which HSE06 gave a value, most of them with a U, the electronic permittivity was typically 5% from the measured one (12 crystals, whose mean errors reached 10%), and the static one typically 7% (15, many measured at room temperature, whose mean errors reached 21%)."}, "notes": ["Perturbation theory here doesn't take r²SCAN with spin, so the electronic permittivity is HSE06's, on the same structure.", "The indices and the reflectance, at normal incidence, hold well below the gap and above the vibrations, and the polarisability is by Clausius and Mossotti's relation. A single permittivity is a mean over directions, and the single index and the reflectance follow from the mean electronic permittivity. The principal indices are listed lowest first, and the birefringence is their spread.", "Tensors have x along a and y in the plane of a and b, and a Born tensor is that of the atom at its site's listed position, with a row for each direction of the field. An element's sites are numbered in the structure's order.", "The listed frequencies are harmonic, at Γ and transverse, with each degenerate set given once. Stability away from Γ wasn't calculated.", "The remaining notes are on the crystal's structure and ground state.", "In our tests on oxides of divalent Mn or Ni, the gap in r²SCAN with a U was mostly too narrow, by up to 1.8 eV.", "r²SCAN+U can choose the wrong magnetic order, or give one to a crystal that really has none."], "caution": "The crystal's structure or ground state is in some doubt; see the notes after the results.", "structure": {"cell": {"a": 6.947, "b": 8.281, "c": 8.991, "beta": 113.72}, "sites": [["Ni", "4e", 0.1937, 0.0589, 0.322], ["Ni", "4e", 0.2696, 0.0744, 0.8911], ["P", "4e", 0.0297, 0.7251, 0.9659], ["P", "4e", 0.4395, 0.7294, 0.2563], ["O", "4e", 0.0243, 0.0883, 0.6581], ["O", "4e", 0.0523, 0.6116, 0.396], ["O", "4e", 0.1217, 0.2357, 0.4495], ["O", "4e", 0.2499, 0.6666, 0.0956], ["O", "4e", 0.3784, 0.2383, 0.2981], ["O", "4e", 0.3824, 0.6122, 0.8073], ["O", "4e", 0.4766, 0.5942, 0.3802]], "relaxed_in": "r²SCAN+U (U = 2.4 eV on Ni)", "starting_structure": "a calculated one from the Materials Project"}, "values": {"static_permittivity": 6.72, "electronic_permittivity": 3.04, "ionic_permittivity": 3.68, "refractive_index": 1.74, "principal_refractive_indices": [1.721, 1.755, 1.757], "birefringence": 0.036, "reflectance_below_the_gap": 0.074, "electronic_polarisability_Å3_per_formula_unit": 11.4, "static_permittivity_tensor": [[6.61, 0, 0.16], [0, 6.26, 0], [0.16, 0, 7.3]], "electronic_permittivity_tensor": [[3.07, 0, -0.02], [0, 3.09, 0], [-0.02, 0, 2.97]], "born_charges_e": [{"site": "Ni1", "mean": 2.22, "tensor": [[2.34, -0.02, -0.19], [-0.03, 2.53, -0.02], [-0.21, 0.04, 1.8]]}, {"site": "Ni2", "mean": 2.3, "tensor": [[2.3, 0.01, 0.16], [-0.05, 2.38, -0.04], [0.13, 0.02, 2.21]]}, {"site": "P1", "mean": 3.89, "tensor": [[3.85, -0.25, -0.15], [0.16, 3.72, 0.06], [-0.06, -0.23, 4.09]]}, {"site": "P2", "mean": 3.9, "tensor": [[4.1, -0.02, 0.06], [-0.2, 3.66, -0.22], [0.08, -0.04, 3.94]]}, {"site": "O1", "mean": -1.73, "tensor": [[-1.34, -0.33, 0], [-0.27, -1.93, 0.61], [0.01, 0.66, -1.92]]}, {"site": "O2", "mean": -1.72, "tensor": [[-1.39, 0.42, 0.03], [0.45, -2.18, -0.5], [0.04, -0.59, -1.6]]}, {"site": "O3", "mean": -1.75, "tensor": [[-2.29, -0.13, 0.71], [-0.05, -1.45, -0.09], [0.71, -0.09, -1.52]]}, {"site": "O4", "mean": -1.92, "tensor": [[-1.93, 0.06, -1.2], [0.02, -1.13, -0.08], [-1.18, -0.07, -2.72]]}, {"site": "O5", "mean": -1.78, "tensor": [[-2.69, -0.02, 0.45], [-0.03, -1.45, -0.13], [0.32, -0.12, -1.21]]}, {"site": "O6", "mean": -1.66, "tensor": [[-1.56, -0.69, 0.17], [-0.7, -2.25, 0.27], [0.17, 0.34, -1.17]]}, {"site": "O7", "mean": -1.74, "tensor": [[-1.4, -0.31, -0.03], [-0.32, -1.91, 0.65], [-0.03, 0.73, -1.92]]}], "infrared_active_frequencies_cm-1": [106, 116, 133, 144, 146, 159, 166, 175, 177, 183, 187, 199, 207, 225, 229, 236, 243, 254, 258, 260, 270, 287, 295, 306, 315, 330, 355, 356, 372, 411, 413, 421, 425, 449, 467, 495, 495, 515, 534, 546, 556, 558, 566, 575, 585, 601, 610, 732, 749, 942, 953, 1031, 1033, 1048, 1052, 1057, 1060, 1085, 1086, 1105, 1141, 1174, 1200], "permittivity_that_each_adds": [0.03, 0.17, 0.0, 0.0, 0.01, 0.01, 0.0, 0.02, 0.1, 0.03, 0.19, 0.0, 0.26, 0.18, 0.0, 0.05, 0.19, 0.0, 0.15, 0.01, 0.21, 0.0, 0.19, 0.15, 0.0, 0.12, 0.1, 0.01, 0.0, 0.0, 0.04, 0.02, 0.02, 0.04, 0.03, 0.0, 0.01, 0.0, 0.23, 0.0, 0.0, 0.24, 0.02, 0.0, 0.0, 0.05, 0.0, 0.03, 0.0, 0.17, 0.0, 0.03, 0.01, 0.21, 0.12, 0.01, 0.07, 0.01, 0.01, 0.01, 0.0, 0.08, 0.02], "other_optical_frequencies_cm-1": [76, 111, 111, 124, 132, 151, 154, 157, 164, 167, 180, 190, 192, 201, 209, 212, 223, 231, 236, 240, 243, 249, 274, 280, 292, 300, 309, 313, 340, 349, 360, 375, 398, 419, 425, 426, 447, 465, 492, 500, 522, 524, 529, 561, 562, 573, 579, 593, 605, 624, 738, 740, 945, 956, 1038, 1043, 1058, 1062, 1065, 1077, 1077, 1085, 1106, 1152, 1179, 1231], "highest_polar_longitudinal_frequency_cm-1": 1248}, "ground_state": {"method": "r²SCAN+U", "program": "dft", "energy_above_hull_meV_per_atom": 0, "magnetic_order": "ferrimagnetic", "kind_of_order_is_decided_in_this_method": false}, "notes_on_the_results": {"notes": ["Of the 3.68 that the ions add to the mean permittivity, 0.26 comes from the vibration at 207 cm⁻¹ (kinetic energy 65% O and 25% Ni). The lowest vibration that adds 0.1 or more is at 116 cm⁻¹ (74% O, 15% P and 11% Ni), and adds 0.17. The polar vibrations' mean frequency, weighted by what each adds and taken over inverse squares, is 264 cm⁻¹. That leaves out those under 116 cm⁻¹, which together add only 0.03.", "The lowest optical vibration's kinetic energy is 54% O, 29% Ni and 17% P, and the highest one's 59% O and 41% P.", "The structure's symmetry forbids piezoelectricity.", "For comparison, the crystal was relaxed again and calculated wholly in PBEsol, with a U of 6.2 eV on Ni. Its volume there is 0.3% larger. Its gap on the k-mesh is then 3.62 eV. That gives a mean electronic permittivity of 3.33 and a static one of 7.22, with the lowest vibration at 74 cm⁻¹. That relaxation, and any run in PBEsol with phonons or Berry phases, count in this record's times, but not in its values.", "The remaining notes are on the crystal's structure and ground state.", "The magnetic order is undecided, since the lowest states are too close to rank with confidence."]}, "run_times": {"this_property": ["r²SCAN+U finite-difference Γ-point phonons with their ground state (44 atoms, 24 k-points, spin-polarised): 2.1 h on 16 vCPUs (AMD EPYC).", "r²SCAN+U single point with Berry-phase polarisation, 265 runs (44 atoms, 36 k-points, spin-polarised): 35 s to 2.1 min each on 16 vCPUs, summing to 4.9 h.", "HSE06 single point (44 atoms, 6 k-points, spin-polarised): 89 s on 16 vCPUs (AMD EPYC).", "HSE06 DFPT permittivity and Born charges with their ground state (44 atoms, 6 k-points, further k-points of its own for the field's response, spin-polarised): 9.8 min on 32 vCPUs (AMD EPYC).", "PBEsol+U single point, 2 runs (44 atoms, spin-polarised): 30 s (24 k-points) and 89 s (90 k-points) on 16 vCPUs (AMD EPYC).", "PBEsol+U relaxation (44 atoms, 24 k-points, spin-polarised, 6 steps): 55 s on 16 vCPUs (AMD EPYC).", "PBEsol+U single point with band energies, 3 runs (44 atoms, 90 k-points, spin-polarised): from 82 s (bands at 30 k-points) to 3.7 min (bands at 108 k-points) on 16 vCPUs (AMD EPYC), summing to 7.8 min.", "PBEsol+U DFPT Γ-point phonons, permittivity and Born charges with their ground state (44 atoms, 24 k-points, further k-points of its own for the field's response, spin-polarised): 25 min on 16 vCPUs (AMD EPYC).", "Together these used 128 vCPU-hours."]}}